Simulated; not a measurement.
{"formula": "Fe5Pt6Cu", "space_group": "Cmmm", "property": "Bader charges", "method": {"name": "r²SCAN, with Bader's analysis of the density", "program": "our DFT code", "known_error": "In our tests on over 100 crystals, our DFT code's and VASP's mean charges of an element differed by 0.01 e in the median, and by about 0.3 e at most, in perchlorates, where our DFT code's match a calculation with all the electrons."}, "notes": ["Sites are numbered by element in the order of the structure's list, and are given only where an element's atoms differ by 0.05 e or more.", "A Bader charge is not an oxidation state: in a salt it's usually smaller, and in an alloy it also counts how the atoms share the space.", "Our own script averages the atoms' charges, and gives any maximum of the density on a bond between two like atoms of a non-metal or metalloid to those atoms.", "Electrons between the atoms, as in an electride, count as an atom's unless the density has a maximum there.", "The values leave out spin–orbit coupling.", "The remaining notes are on the crystal's structure and ground state.", "r²SCAN puts the magnetic metals Cr, Fe and Co too low in energy beside many of their compounds, so one that has been made can seem unstable, most of all where that element is among its competing phases.", "r²SCAN can give a metal moments that are too large, or that the real one lacks, and can choose the wrong order."], "values": {"mean_charges_e": {"Fe": 0.83, "Pt": -0.74, "Cu": 0.28}, "charges_of_unlike_sites_e": {"Fe1": 0.84, "Fe2": 0.77, "Fe3": 0.89}, "mean_basin_volumes_Å3": {"Fe": 9.9, "Pt": 17.8, "Cu": 10.4}}, "structure": {"cell": {"a": 3.914, "b": 11.699, "c": 7.286}, "sites": [["Fe", "2a", 0, 0, 0], ["Fe", "4i", 0, 0.326, 0], ["Fe", "4j", 0, 0.3403, 0.5], ["Pt", "4l", 0, 0.5, 0.2448], ["Pt", "8n", 0, 0.1672, 0.2568], ["Cu", "2d", 0, 0, 0.5]], "relaxed_in": "r²SCAN", "starting_structure": "a calculated one from the Alexandria database"}, "ground_state": {"method": "r²SCAN", "program": "our DFT code", "energy_above_hull_meV_per_atom": 13, "magnetic_order": "ferromagnetic"}, "run_times": {"this_property": ["Our DFT code, r²SCAN single point with Bader charges (12 atoms, 540 k-points, spin-polarised): 96 s on 16 vCPUs (Intel Xeon)."]}}